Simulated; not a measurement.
{"formula": "CoNiB", "space_group": "Fmmm", "property": "magnetic moments under pressure", "method": {"name": "r²SCAN, from cells of slightly less and more volume with the shape and atoms relaxed, at 0 K", "program": "dft", "known_error": "In our tests of r²SCAN on three strongly magnetic metals, the net moment's fall with pressure was within 12% of the measured one in two of them, but three times too small in YFe₂, and in 29 crystals whose d ln m/d ln V was 1 or more, another meta-GGA found no magnetic order in half, and typically differed by a factor of two in the rest."}, "notes": ["The remaining notes are on the crystal's structure and ground state.", "r²SCAN puts the magnetic metals Cr, Fe and Co too low in energy beside many of their compounds, so one that has been made can seem unstable, most of all where that element is among its competing phases.", "r²SCAN can give a metal moments that are too large, or that the real one lacks, and can choose the wrong order."], "values": {"log_moment_slope_with_log_volume": 1.55, "hydrostatic_bulk_modulus_GPa": 262}, "structure": {"cell": {"a": 4.196, "b": 7.092, "c": 6.925}, "sites": [["Co", "8i", 0, 0, 0.169], ["Ni", "8h", 0, 0.3329, 0], ["B", "8f", 0.25, 0.25, 0.25]], "relaxed_in": "r²SCAN", "starting_structure": "a calculated one, made by putting other elements into a structure from the Materials Project or the Crystallography Open Database and relaxing it with the learned potential PET-OMat"}, "ground_state": {"method": "r²SCAN", "program": "dft", "energy_above_hull_meV_per_atom": 20, "magnetic_order": "antiferromagnetic"}, "notes_on_the_results": {"notes": ["With 2% less and more volume (steps of 0.02 in ln V), and the shape and atoms relaxed, in the same magnetic order, the pressure changes by +5.46 and −5.00 GPa, which is a bulk modulus of 262 GPa. Each 1% of volume changes a by 0.38%, b by 0.37% and c by 0.25%.", "The integral of the spin density's size, which is 0.60 μB per atom, changes by −3.20% when squeezed and by +3.01% when stretched, so d ln m/d ln V is 1.55."]}, "run_times": {"this_property": ["r²SCAN relaxation in a fixed cell, 8 runs (12 atoms, 864 k-points, spin-polarised): from 17 s (1 step) to 34 s (3 steps) on 16 vCPUs, summing to 2.8 min."]}}